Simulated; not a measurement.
{"formula": "C12H15ClN4O7", "space_group": "P-1", "property": "Bader charges", "method": {"name": "r²SCAN+rVV10, with Bader's analysis of the density", "program": "our DFT code", "known_error": "In our tests on over 100 crystals, our DFT code's and VASP's mean charges of an element differed by 0.01 e in the median, and by about 0.3 e at most, in perchlorates, where our DFT code's match a calculation with all the electrons."}, "notes": ["Sites are numbered by element in the order of the structure's list, and are given only where an element's atoms differ by 0.05 e or more.", "A Bader charge is not an oxidation state: in a salt it's usually smaller, and in an alloy it also counts how the atoms share the space.", "Our own script averages the atoms' charges, and gives any maximum of the density on a bond between two like atoms of a non-metal or metalloid to those atoms."], "caution": "The crystal's structure or ground state is in some doubt; see the notes after the results.", "values": {"mean_charges_e": {"C": 0.62, "H": 0.44, "O": -1.23, "N": -1.32, "Cl": -0.21}, "charges_of_unlike_sites_e": {"C1": 0.01, "C2": 0.59, "C3": -0.02, "C4": 0.64, "C5": 1.59, "C6": 0.33, "C7": 1.56, "C8": 0.01, "C9": 0.67, "C10": 0.94, "C11": 1.05, "C12": 0.09, "H1": 0.62, "H2": 0.13, "H3": 0.63, "H4": 0.52, "H5": 0.52, "H6": 0.6, "H7": 0.07, "H8": 0.64, "H9": 0.06, "H10": 0.52, "H11": 0.51, "H12": 0.62, "H13": 0.07, "H14": 0.51, "H15": 0.62, "O1": -1.25, "O2": -1.25, "O3": -1.21, "O4": -1.26, "O5": -1.25, "O6": -1.26, "O7": -1.13, "N1": -1.28, "N2": -1.34, "N3": -1.29, "N4": -1.36}, "mean_basin_volumes_Å3": {"C": 7.7, "H": 3.2, "O": 18.0, "N": 14.8, "Cl": 26.7}}, "structure": {"cell": {"a": 7.246, "b": 9.619, "c": 10.401, "alpha": 92.64, "beta": 92.53, "gamma": 94.96}, "sites": [["C", "2i", 0.0006, 0.3213, 0.2933], ["C", "2i", 0.0604, 0.4545, 0.3431], ["C", "2i", 0.1745, 0.7014, 0.767], ["C", "2i", 0.2061, 0.4576, 0.7263], ["C", "2i", 0.2369, 0.8499, 0.809], ["C", "2i", 0.2373, 0.0325, 0.9785], ["C", "2i", 0.2477, 0.4789, 0.41], ["C", "2i", 0.2814, 0.5883, 0.7785], ["C", "2i", 0.3112, 0.333, 0.7363], ["C", "2i", 0.4291, 0.5275, 0.1436], ["C", "2i", 0.4677, 0.6033, 0.8434], ["C", "2i", 0.4865, 0.3461, 0.7996], ["H", "2i", 0.0782, 0.6222, 0.0673], ["H", "2i", 0.0892, 0.2367, 0.3009], ["H", "2i", 0.1158, 0.3718, 1.005], ["H", "2i", 0.1044, 0.2116, 0.6374], ["H", "2i", 0.1173, 0.8186, 0.9766], ["H", "2i", 0.1767, 0.8891, 0.5551], ["H", "2i", 0.1598, 0.1077, 0.9284], ["H", "2i", 0.2009, 0.9477, 0.4221], ["H", "2i", 0.2047, 0.0364, 0.0797], ["H", "2i", 0.2201, 0.6889, 0.4426], ["H", "2i", 0.2901, 0.1228, 0.696], ["H", "2i", 0.3261, 0.188, 0.3833], ["H", "2i", 0.3846, 0.0628, 0.9717], ["H", "2i", 0.4283, 0.6236, 0.5011], ["H", "2i", 0.4448, 0.0809, 0.3208], ["O", "2i", 0.0183, 0.3165, 0.9529], ["O", "2i", 0.1364, 0.8702, 0.4653], ["O", "2i", 0.2736, 0.5139, 0.0856], ["O", "2i", 0.3115, 0.9267, 0.7285], ["O", "2i", 0.3222, 0.0905, 0.3528], ["O", "2i", 0.3461, 0.379, 0.419], ["O", "2i", 0.4586, 0.2846, 0.115], ["N", "2i", 0.0407, 0.4367, 0.6656], ["N", "2i", 0.1909, 0.8913, 0.9246], ["N", "2i", 0.2325, 0.2146, 0.6832], ["N", "2i", 0.2992, 0.6071, 0.4563], ["Cl", "2i", 0.3877, 0.7977, 0.198]], "relaxed_in": "r²SCAN+rVV10", "starting_structure": "a measured one from the Crystallography Open Database"}, "ground_state": {"method": "r²SCAN+rVV10", "program": "our DFT code", "energy_above_hull_meV_per_atom": 197, "magnetic_order": "none"}, "notes_on_the_results": {"notes": ["The basins leave out 2% of the cell, where the density is under 0.001 electrons per bohr³.", "The remaining notes are on the crystal's structure and ground state.", "In our tests on crystals of molecules, so narrow a gap in r²SCAN+rVV10 was typically 25 to 40% narrower than HSE06's, which may itself be too narrow."]}, "run_times": {"this_property": ["Our DFT code, r²SCAN+rVV10 single point with Bader charges (78 atoms, 60 k-points): 36 s on 16 vCPUs (AMD EPYC)."]}}